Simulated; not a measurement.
{"what": "The passage of one Na atom through monolayer 1H-MoTe₂ with O in place of one Te of the upper face.", "series": ["Metals through monolayer 1H-MoTe₂ with O in place of one Te of the upper face (the metal changes)", "Na through openings in monolayer 1H-MoTe₂ (the opening changes)", "Na through sheets with O in place of one chalcogen of the upper face (the sheet changes)"], "method": "Plane-wave PAW DFT in our DFT code, with a smooth cutoff about 540 eV, Gaussian smearing of 0.01 eV, a dipole correction and a search for lower electronic states at each minimum and top. Structures, and every value that names no other method, are from r²SCAN+rVV10 on Γ alone, at its own lattice constant. The values of HSE06+rVV10, rev-vdW-DF2, RPBE are single points at those structures, and not their own minima or saddles. HSE06's rVV10 has our DFT code's own fitted damping. RPBE has no dispersion. Each value under energies includes the change that r²SCAN+rVV10 gave on a Γ-centred 3×3 k-mesh. The periodic cell is neutral, with one guest, and the sheet free-standing, with no substrate, metal film or field. Energies are static, with no zero-point or thermal terms, and with collinear spin and no spin–orbit coupling.", "search": "The learned potential PET-MAD-S 1.6 proposed the structures: it dropped the atom on up to ten spots of each face (or of one, where they're alike) and put it at 16 random places in the sheet, all within 2.6 Å of the defect's middle, and relaxed 14 ways through, of which 3 had their minima relaxed in DFT. The minima and tops given here were then relaxed in r²SCAN+rVV10, with every atom free and the cell fixed, the tops by a climbing elastic band. The atom was also dropped into the widest channel in r²SCAN+rVV10 itself. The path is the lowest over all those hops, which may be joined through copies by symmetry. Hops that looked far lower than the highest weren't climbed. No path was tried on which the atom stays behind in place of one of the sheet's, so a lower route may exist. The landings and the path were chosen on the coarser k-mesh. In choosing the deepest minimum, one more within 0.15 eV of the lowest was also compared on the finer one.", "lab_check": "The barriers are unchecked, as we found no measured one for a metal's passage through a known opening. Against related measurements, mostly on supported sheets or bulk crystals, r²SCAN+rVV10 missed two of our marks. Taking a top under the free atom's energy plus 0.3 eV as passable, it gave 4 of 5 reported outcomes (3 of them inferred with DFT's help), but not the only one that was blocked, Au at bilayer silica. For K on graphene it gave a binding 46% (0.46 eV) stronger, and a height just over 7% lower, than those on graphite, against marks of 25% and 7%. It met our marks on 6 bond lengths in graphene's holes (1.2% off on average; 4 are EXAFS fits of N-doped carbon powders) and on adatoms' sites and magnetism (5 of 6 right, but not Co's site).", "known_errors": "The search can miss a lower path or minimum. A second one, with other random starts and twice the effort, moved 5 of 58 random cases' barriers by over 0.1 eV: one down by 0.4 eV (53%), and four up by 8 to 14%. Another learned potential led DFT to a barrier over 0.1 eV lower in 2 of 27 (by 4 to 5%), and to such a deeper minimum in 1 of 28 (by 7% of its binding). Cells about twice as large moved 10 barriers by 0.05 eV on average (1.5% of their mean, but 45% of the smallest), and their binding energies by up to 7%, though the cases that depend most on the k-mesh weren't among them. In 4 cases VASP, on the same structures, differed by up to 0.02 eV in the barrier (at most 8%) and up to 0.13 eV in the binding energy (29% of that one).", "definitions": "A minimum counts if the guest has pulled none of the sheet's atoms from its place and lies within 3.4 Å of the defect's axis, or else only where no other was found. A landing is the lowest such one that an atom dropped from that side relaxed into, which can lie within the sheet, or at which the proposed paths stopped at over 2.3 Å from the middle on that side, if the way from there has the same top. A barrier is the path's top over that landing, so it leaves out the energy to get away again afterwards. The binding energy is the free atom's and the empty sheet's, less that of the deepest minimum that counts, which needn't lie on the path. A height is over the sheet's middle plane, as that lies about the atom. The solid metal is bcc Na.", "doubts": ["Some of these results are doubtful; see the notes after them."], "empty_sheet": {"cell": "Mo21O1Te41", "unstrained_lattice_constant_A": 3.54, "faces_are_alike": false, "widest_straight_channel_radius_to_the_nuclei_A": 1.92, "cell_moment_muB": {"r²SCAN+rVV10": 0.0, "HSE06+rVV10": 0.0, "rev-vdW-DF2": 0.0, "RPBE": 0.0}, "highest_filled_and_lowest_empty_level_from_the_upper_vacuum_eV": {"r²SCAN+rVV10": [-5.13, -4.0], "HSE06+rVV10": [-5.37, -3.89]}, "about": "This is the lowest form that was found from starts near the plain cut. One whose atoms have hopped to other sites could be lower.", "largest_move_as_the_opening_relaxed_A": 0.35}, "free_atom_moment_muB": {"r²SCAN+rVV10": 1.0, "HSE06+rVV10": 1.0, "rev-vdW-DF2": 1.0, "RPBE": 1.0}, "energies": {"barrier_from_above_eV": {"r²SCAN+rVV10": 4.22, "HSE06+rVV10": 4.04, "rev-vdW-DF2": 4.16, "RPBE": 4.11}, "barrier_from_below_eV": {"r²SCAN+rVV10": 3.63, "HSE06+rVV10": 3.48, "rev-vdW-DF2": 3.59, "RPBE": 3.62}, "binding_energy_eV": {"r²SCAN+rVV10": 1.89, "HSE06+rVV10": 2.04, "rev-vdW-DF2": 1.5, "RPBE": 1.17}, "top_over_the_free_atom_eV": {"r²SCAN+rVV10": 2.33, "HSE06+rVV10": 1.99, "rev-vdW-DF2": 2.65, "RPBE": 2.94}, "deepest_minimum_over_the_solid_metal_eV": {"r²SCAN+rVV10": -0.75}, "top_over_the_solid_metal_eV": {"r²SCAN+rVV10": 3.46}, "deepest_minimum_over_an_adatom_on_the_perfect_sheet_eV": {"r²SCAN+rVV10": -0.78, "HSE06+rVV10": -0.87, "rev-vdW-DF2": -0.68, "RPBE": -0.64}, "top_over_an_adatom_on_the_perfect_sheet_eV": {"r²SCAN+rVV10": 3.44, "HSE06+rVV10": 3.17, "rev-vdW-DF2": 3.48, "RPBE": 3.47}}, "agreement": {"barrier_from_above": "The 4 functionals span 0.18 eV (4% of r²SCAN+rVV10's value), and agree on the sign.", "binding_energy": "The 4 functionals span 0.87 eV (46% of r²SCAN+rVV10's value), and agree on the sign.", "top_over_the_free_atom": "The 4 functionals span 0.95 eV (41% of r²SCAN+rVV10's value), and agree on the sign."}, "rates": {"about": "log₁₀ of the passages a second of an atom at the upper landing, by Arrhenius's law with an assumed, and not calculated, attempt frequency of 10¹³ per second. It leaves out getting away on the far side, and the atom's leaving by easier ways.", "at_100_C": {"r²SCAN+rVV10": -44.0, "HSE06+rVV10": -41.6, "rev-vdW-DF2": -43.2, "RPBE": -42.5, "spread_in_decades": 2.4}, "at_400_C": {"r²SCAN+rVV10": -18.6, "HSE06+rVV10": -17.2, "rev-vdW-DF2": -18.1, "RPBE": -17.8, "spread_in_decades": 1.3}}, "landing_from_above": {"height_A": 3.21, "nearest_neighbours_A": {"O": [2.18], "Mo": [3.38]}, "guest_hirshfeld_moment_muB": 0.0, "guest_bader_charge_e": 0.91, "largest_move_of_a_sheet_atom_A": 0.12, "cell_moment_muB": {"r²SCAN+rVV10": 1.0, "HSE06+rVV10": 1.0, "rev-vdW-DF2": 1.0, "RPBE": 1.0}, "highest_filled_and_lowest_empty_level_from_the_upper_vacuum_eV": {"r²SCAN+rVV10": [-3.98, -3.57], "HSE06+rVV10": [-4.45, -3.48]}}, "landing_from_below": {"height_A": -4.02, "nearest_neighbours_A": {"Te": [3.04, 3.05, 3.11]}, "guest_hirshfeld_moment_muB": 0.0, "guest_bader_charge_e": 0.88, "largest_move_of_a_sheet_atom_A": 0.14, "cell_moment_muB": {"r²SCAN+rVV10": 1.0, "HSE06+rVV10": 1.0, "rev-vdW-DF2": 1.0, "RPBE": 1.0}, "highest_filled_and_lowest_empty_level_from_the_upper_vacuum_eV": {"r²SCAN+rVV10": [-4.46, -4.02], "HSE06+rVV10": [-4.91, -3.91]}}, "top_of_the_path": {"height_A": -1.28, "nearest_neighbours_A": {"Te": [2.57, 2.73, 2.93, 2.99], "Mo": [2.8, 3.24]}, "guest_hirshfeld_moment_muB": 0.01, "guest_bader_charge_e": 0.77, "sheet_bonds_opened": ["Mo–Te from 2.76 to 3.72 Å", "Mo–Te from 2.73 to 5.28 Å"], "sheet_bonds_made": ["Mo–Mo from 3.53 to 2.67 Å", "Mo–Te from 4.30 to 2.90 Å", "Mo–Te from 4.33 to 2.83 Å"], "largest_move_of_a_sheet_atom_A": 1.54, "cell_moment_muB": {"r²SCAN+rVV10": 1.0, "HSE06+rVV10": 1.0, "rev-vdW-DF2": 1.0, "RPBE": 1.0}, "highest_filled_and_lowest_empty_level_from_the_upper_vacuum_eV": {"r²SCAN+rVV10": [-4.84, -4.48], "HSE06+rVV10": [-5.13, -4.42]}, "energy_of_bending_the_sheet_alone_eV": 4.0}, "path": {"about": "From above to below, in r²SCAN+rVV10, without the finer mesh. Energies count from the landing from above, and the images' include the smearing's entropy.", "steps": [{"minimum_eV": 0.0, "height_A": 3.21, "nearest_neighbours_A": {"O": [2.18], "Mo": [3.38]}}, {"hop": "not climbed, as it looked far lower than the highest"}, {"minimum_eV": 0.05, "height_A": 3.27, "nearest_neighbours_A": {"O": [2.16]}}, {"hop": "climbed", "top_eV": 4.17, "images_height_A": [3.27, 3.02, 2.32, 0.98, -0.13, -1.28, -2.83, -3.98, -4.02], "images_eV": [0.05, 1.21, 1.99, 3.19, 3.86, 4.17, 3.33, 2.4, 0.59], "images_cell_moment_muB": [1.0, 1.0, 1.0, 1.0, 1.0, 1.0, 1.0, 1.0, 1.0]}, {"minimum_eV": 0.59, "height_A": -4.02, "nearest_neighbours_A": {"Te": [3.04, 3.05, 3.11]}}], "crosses_this_far_from_the_axis_A": 2.0}, "structures": {"about": "Cartesian positions in Å, from r²SCAN+rVV10, of the guest and of 24 of the sheet's atoms about its way.", "cell": [[15.928, 3.065, 0.0], [-10.619, 12.261, 0.0], [0.0, 0.0, 18.0]], "empty": ["Mo -1.58 0.92 -0.10", "O 0.00 0.00 0.85", "Te 0.00 0.00 -2.14", "Te -1.72 2.95 1.76", "Te -1.78 3.04 -1.80", "Mo 3.52 -2.03 -0.02", "Mo 1.58 0.91 -0.10", "Te 3.41 0.01 1.76", "Te 3.52 0.02 -1.80", "Mo 0.00 4.06 -0.02", "Te 1.72 2.94 1.76", "Te 1.78 3.03 -1.80", "Mo -1.74 -5.09 0.02", "Te -0.01 -6.12 1.84", "Te 0.00 -6.14 -1.77", "Mo -3.52 -2.03 -0.02", "Te -1.69 -2.96 1.76", "Te -1.75 -3.06 -1.80", "Te -3.40 0.02 1.76", "Te -3.52 0.02 -1.80", "Mo 1.74 -5.09 0.02", "Mo 0.00 -1.82 -0.10", "Te 1.69 -2.96 1.76", "Te 1.74 -3.06 -1.80"], "landing_from_above": ["Na -0.01 -0.44 3.01", "Mo -1.59 0.98 -0.11", "O 0.00 0.11 0.89", "Te 0.00 0.08 -2.15", "Te -1.72 2.99 1.76", "Te -1.79 3.08 -1.82", "Mo 3.52 -2.03 -0.02", "Mo 1.60 0.97 -0.11", "Te 3.40 0.01 1.75", "Te 3.51 0.02 -1.80", "Mo 0.00 4.09 -0.02", "Te 1.72 2.98 1.76", "Te 1.79 3.08 -1.81", "Mo -1.76 -5.20 0.03", "Te -0.01 -6.16 1.86", "Te 0.00 -6.18 -1.77", "Mo -3.53 -2.03 -0.02", "Te -1.68 -3.00 1.71", "Te -1.72 -3.10 -1.76", "Te -3.38 0.01 1.75", "Te -3.51 0.02 -1.80", "Mo 1.76 -5.20 0.04", "Mo -0.02 -1.71 -0.12", "Te 1.67 -2.99 1.70", "Te 1.70 -3.10 -1.75"], "landing_from_below": ["Na 0.00 -2.34 -4.11", "Mo -1.59 0.98 -0.12", "O 0.00 0.11 0.84", "Te 0.00 0.10 -2.18", "Te -1.72 2.97 1.76", "Te -1.79 3.09 -1.81", "Mo 3.53 -2.01 -0.02", "Mo 1.60 0.97 -0.11", "Te 3.39 0.03 1.75", "Te 3.52 0.03 -1.81", "Mo 0.00 4.08 -0.02", "Te 1.72 2.97 1.76", "Te 1.79 3.08 -1.81", "Mo -1.76 -5.22 0.03", "Te -0.01 -6.16 1.86", "Te 0.00 -6.19 -1.78", "Mo -3.53 -2.02 -0.02", "Te -1.67 -2.99 1.70", "Te -1.74 -3.11 -1.73", "Te -3.38 0.02 1.75", "Te -3.52 0.03 -1.81", "Mo 1.76 -5.22 0.03", "Mo -0.02 -1.69 -0.12", "Te 1.65 -2.99 1.69", "Te 1.72 -3.11 -1.72"], "top_of_the_path": ["Na -0.81 -2.04 -1.60", "Mo -1.51 1.11 -0.08", "O 0.15 0.31 0.87", "Te 0.19 0.43 -2.18", "Te -1.73 2.97 1.84", "Te -1.77 3.16 -1.79", "Mo 3.73 -2.23 0.08", "Mo 1.63 1.44 -0.05", "Te 3.31 -0.02 1.76", "Te 3.44 0.00 -1.65", "Mo 0.01 4.13 0.06", "Te 1.73 3.17 1.97", "Te 1.84 3.36 -1.86", "Mo -1.94 -5.28 -0.21", "Te -0.11 -6.04 1.74", "Te 0.02 -6.17 -1.83", "Mo -3.76 -2.19 -0.26", "Te -1.60 -2.99 1.13", "Te -2.58 -3.66 -2.49", "Te -3.34 -0.14 1.60", "Te -3.43 0.02 -1.84", "Mo 1.82 -5.20 0.02", "Mo 1.34 -1.07 -0.09", "Te 1.76 -3.06 1.79", "Te 1.90 -3.15 -1.79"]}, "notes_on_the_results": {"doubts": ["Another proposed path gave no reliable top, and could be lower."]}, "run_times": ["relaxation with r²SCAN+rVV10 in our DFT code (3 atoms): 9 s on 8 vCPUs (AMD EPYC).", "starting structures, relaxed by the learned potential PET-MAD-S 1.6 (63 atoms): 37 s on 4 vCPUs (AMD EPYC).", "r²SCAN+rVV10 relaxations in our DFT code, with searches for lower electronic states, 15 runs (63 to 64 atoms): 151 to 1,354 s each on 16 vCPUs (AMD EPYC, Intel Xeon).", "a search for resting places and paths, by the learned potential PET-MAD-S 1.6 (64 atoms): 1,429 s on 8 vCPUs (AMD EPYC).", "r²SCAN+rVV10 climbing elastic band in our DFT code, with a search for lower electronic states at its top, 7 runs (64 atoms): 4,116 to 17,037 s each on 16 vCPUs (Intel Xeon).", "single points in our DFT code, with searches for lower electronic states, by r²SCAN+rVV10, rev-vdW-DF2, RPBE, 6 runs (1 to 64 atoms): 58 to 4,630 s each on 16 vCPUs (AMD EPYC, Intel Xeon 6975P-C).", "HSE06+rVV10 single point in our DFT code, started from r²SCAN+rVV10's, with searches for lower electronic states, 3 runs (64 atoms): 77 to 80 s each on one H100.", "single points in our DFT code, with searches for lower electronic states, by r²SCAN+rVV10 (63 atoms): 374 s on 16 vCPUs (AMD EPYC).", "HSE06+rVV10 single point in our DFT code, started from r²SCAN+rVV10's, with searches for lower electronic states, 2 runs (1 to 63 atoms): 13 to 50 s each on one H200.", "r²SCAN+rVV10 relaxation of the solid metal in our DFT code (1 atoms): 17 s on 8 vCPUs (AMD EPYC)."]}